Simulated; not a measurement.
{"property": "hyperfine couplings of a paramagnetic defect, as ESR and ENDOR would see them", "host": "germanium", "formula": "Ge", "defect": "Au on a site of Ge", "symbol": "Au_Ge", "charge": -2, "spin_S": "1/2", "method": "Every coupling is calculated by DFT, and not measured, in the plane-wave PAW program VASP 6.6.1 (a patched build), with the tensors as in Szász, Hornos, Marsman and Gali (Phys. Rev. B 88, 075202). Each is under its method's name: the screened hybrid HSE06; DD-PBE0, an unscreened hybrid with a share of 1/ε∞ = 0.065 of exact exchange (with ε∞ from HSE06 in our DFT code); the meta-GGA r²SCAN; or the GGA PBEsol. With less exact exchange a trapped carrier tends to spread further. The cell has 216 sites, on the measured lattice (at 298 K, doi:10.1107/S0021889875010965), with one mean-value k-point, a cutoff of 400 eV and the PAW files Au and Ge_GW. The starting structure and the spin came from an earlier search over sites, shapes and spins, in r²SCAN and HSE06 in our DFT code. HSE06 relaxed it at that spin, aiming at forces under 0.05 eV/Å. Each method was then made self-consistent at that one structure and spin, from HSE06's orbitals. To show the one k-point's error, which is probably smaller in the hybrids, PBEsol was also run on a 2×2×2 Monkhorst–Pack mesh. The contact term includes VASP's perturbative term for the core's polarisation at Au, which VASP finds with a GGA's potential in every method. It leaves out the frozen core's polarisation at Ge. No quadrupole coupling is given for Au and Ge, as the field gradient there depends too much on the PAW file or on spin–orbit coupling. The calculation is scalar-relativistic, with no spin–orbit coupling, and so has no g shift and no orbital term. It has no vibrations either. Nuclear spins, moments and abundances are from EasySpin's table, after Stone (IAEA INDC(NDS)-0658 and 0650).", "lab_check": "For transition-metal guests' own nuclei, the method missed its check against 28 measured couplings: HSE06's median error in a coupling's size was 39%, with 8 within 30%. DD-PBE0's was 39%, r²SCAN's 51% and PBEsol's 48%. Even the 16 d³ and d⁵ ions of V to Fe, which have little orbital moment, were all too small in size in HSE06, by 30 to 57%. The 5 d⁷ and d⁸ ions of Co, Ni and Cu, whose orbital term is left out, were all too large, by 15 to 216%. For nuclei other than transition-metal guests' own, the method passed its check against 73 measured couplings of 45 centres: HSE06's median error in a coupling's size was 7%, with 65 within 30%. DD-PBE0's was 7%, r²SCAN's 10% and PBEsol's 19%. HSE06's median error in 16 measured quadrupole couplings' sizes was 8%, and 58 of 71 centres had the point group of their source's model. Signs weren't checked, and many of the measured values were read from abstracts or from others' tables. Another 8 measured centres have no finished calculation.", "known_error": "In tests in HSE06 on a few centres, the largest coupling of the atom with the most spin changed by up to 7% in a cell twice as large (5 centres, in SiC, AlN, Si₃N₄ and HfO₂), by up to 3% with a higher cutoff and finer grids (9 centres), and by under 1% when relaxed further (10). In the first two of those tests, weaker couplings changed by up to 11% and 6%. All of those were at the Γ point. For five more centres in smaller cells of InGaZnO₄, In₂O₃ and ZnO, three of them at a mean-value point, the higher cutoff and finer grids changed none by over 4%. In narrower gaps the spin reaches further, and the errors are larger: for Se⁺ in Si, in PBEsol, 512 sites on a mesh changed the nearest Si's coupling by about 20%, and a weaker one by over a factor of two. Each PAW file was tested on a few small radicals or free ions, against all-electron X2C in PySCF in the same functional, with the coupling's operator by our own code. Each isotope below has VASP's error in a for the worst test with s-like spin, and for the worst with pure p or d spin, whose a comes from polarisation alone, where there was such a test. Those errors are percentages of the all-electron HSE06 value, and a positive one lies on the side away from zero. With p or d spin, much of r²SCAN's and PBEsol's difference from HSE06 in a is this error in the core's treatment, so b and the atoms' spins compare the functionals more fairly. The field gradients weren't tested in that way. Quadrupole couplings of B, Zn, Ga, Ge and In may be somewhat off. Searching 47 defects again, with three times the random moves, found a state that was over 0.1 eV lower at 5 of their 154 stable charges (3%), all in oxides.", "definitions": "Couplings are for H = S·A·I, with the state's whole spin S, and include the sign of the isotope's magnetic moment. The isotropic part a is the contact term. The axial part b is half of the dipolar principal value of largest size, so an axial tensor has a + 2b along its axis and a − b across it. At g = 2, 28.0 MHz splits a line by 1 mT. Vzz is the electric field gradient's principal value of largest size, and η is |Vxx − Vyy|/|Vzz|. In the methods other than HSE06, b and Vzz are from the principal values whose axes lie nearest to HSE06's. An atom's spin is the net spin, in electrons, of all the space that is nearer to it than to any other atom, so a vacancy's is shared among its neighbours. The parts by angular momentum are those within its PAW sphere, which misses much of a diffuse orbital and can take in some of a neighbour's. Places are in Å from the defect's middle. They and the axes are in the Cartesian frame of the primitive cell below. A small v is a vacancy.", "notes": ["In PBEsol and PBEsol on the mesh a level is partly filled, or a filled one lies above an empty one, so there the state isn't a gapped ground state at this spin.", "In PBEsol the largest coupling of the atom with the most spin differs between the one k-point and the mesh by 39% of the larger, so the other methods' values may be rough too.", "Spin lies in the d shell of Au. Except in high-spin d⁵ and octahedral d³, the missing orbital term can change its couplings by up to a factor of three, or even their sign."], "structure_in_HSE06": {"in_words": "One Au lies on a 4-fold site of Ge, with 4 Ge at 2.42 to 2.45 Å.", "atoms_as_element_x_y_z_spin": ["Au 0.00 0.00 0.00 0.17", "Ge -1.38 1.51 -1.30 0.05", "Ge 1.51 -1.37 -1.29 0.05", "Ge -1.37 -1.38 1.45 0.01", "Ge 1.44 1.42 1.39 0.20"]}, "spin_on_all_atoms_by_element": {"HSE06": {"Au": 0.17, "Ge": 0.82}, "DD-PBE0": {"Au": 0.15, "Ge": 0.85}, "r²SCAN": {"Au": 0.16, "Ge": 0.84}, "PBEsol": {"Au": 0.1, "Ge": 0.9}, "PBEsol on the mesh": {"Au": 0.1, "Ge": 0.9}}, "isotopes": {"¹⁹⁷Au": {"I": "3/2", "γ/2π_MHz/T": 0.741, "Q_barn": 0.547, "natural_abundance_percent": 100.0, "tests_on_radicals": {"with pure d spin": {"all_electron_a_in_HSE06_MHz": -179, "VASP's_error_percent": {"HSE06": -9, "PBEsol": 14}}, "with s-like spin": {"all_electron_a_in_HSE06_MHz": 2786, "VASP's_error_percent": {"HSE06": 5, "r²SCAN": 8, "PBEsol": 12}}, "VASP's_error_in_b_in_HSE06_percent": 25}}, "⁷³Ge": {"I": "9/2", "γ/2π_MHz/T": -1.49, "Q_barn": -0.19, "natural_abundance_percent": 7.73, "tests_on_radicals": {"with s-like spin": {"all_electron_a_in_HSE06_MHz": -209, "VASP's_error_percent": {"HSE06": 1, "r²SCAN": -2, "PBEsol": 1}}, "with pure p spin": {"all_electron_a_in_HSE06_MHz": -60.2, "VASP's_error_percent": {"HSE06": -3, "r²SCAN": -14, "PBEsol": 0}}, "VASP's_error_in_b_in_HSE06_percent": 1}}}, "about_the_shells": "No symmetry was imposed on the runs. The approximate point group has those of the crystal's operations that keep the nearby atoms within 0.07 Å (0.2 Å in a flexible network, if its bonds match), and the main spins and their couplings within 15%, in HSE06 or on a mesh if one was run. Spins and tensors are averaged over it, since the supercell and its k-point often have less symmetry than the defect. Where they split like nuclei by more than that, the group found is too low. A shell is the nuclei of one element that lie about as far from the defect's middle and whose principal values match within about 5% of the largest, by symmetry or by chance. Its values are their mean, and its place, neighbours and axis are those of one of them. Only the defect's own atoms, those with the most spin and the most strongly coupled are given, and none that lies nearly as close to the defect's image in the next cell. The values are for one frozen structure, whose spin can be gathered on fewer atoms than ESR finds. A real centre that hops or tunnels between like distortions shows their average, and one on another of the host's sites may differ.", "shells": [{"nucleus": "¹⁹⁷Au", "count": 1, "role": "the defect's own", "caution": "Some of these results are doubtful; see the notes after them.", "place_Å": "0.00 0.00 0.00", "from_the_nearest_atom_with_the_most_spin_Å": 2.45, "neighbours": "4 Ge at 2.42 to 2.45 Å", "spin_on_each_atom": {"HSE06": 0.175, "DD-PBE0": 0.152, "r²SCAN": 0.164, "PBEsol": 0.105, "PBEsol on the mesh": 0.105}, "spin_in_its_sphere_in_HSE06": {"s": -0.001, "p": 0.062, "d": 0.059}, "isotropic_a_MHz": {"HSE06": -23.9, "DD-PBE0": -12.0, "r²SCAN": -21.2, "PBEsol": -0.42, "PBEsol on the mesh": -3.37}, "core's_part_of_a_in_HSE06_MHz": -8.59, "axial_b_MHz": {"HSE06": 14.9, "DD-PBE0": 12.7, "r²SCAN": 14.1, "PBEsol": 8.65, "PBEsol on the mesh": 4.24}, "principal_values_in_HSE06_MHz": [-41.0, -36.5, 5.96], "axis_of_b_in_HSE06": "0.45 0.45 0.77", "notes_on_the_results": {"caution": ["Between the one k-point and the mesh, PBEsol differs by over a third in this shell's largest hyperfine coupling, so every method is rough there."]}}, {"nucleus": "⁷³Ge", "count": 1, "role": "the one with the most spin in HSE06", "caution": "Some of these results are doubtful; see the notes after them.", "place_Å": "1.44 1.42 1.39", "neighbours": "3 Ge at 2.43 to 2.46 Å and 1 Au at 2.45 Å", "spin_on_each_atom": {"HSE06": 0.2, "DD-PBE0": 0.165, "r²SCAN": 0.184, "PBEsol": 0.11, "PBEsol on the mesh": 0.077}, "spin_in_its_sphere_in_HSE06": {"s": 0.027, "p": 0.097}, "isotropic_a_MHz": {"HSE06": -93.9, "DD-PBE0": -75.9, "r²SCAN": -84.8, "PBEsol": -56.8, "PBEsol on the mesh": -33.8}, "axial_b_MHz": {"HSE06": -10.1, "DD-PBE0": -8.25, "r²SCAN": -9.35, "PBEsol": -5.38}, "principal_values_in_HSE06_MHz": [-114, -84.1, -83.4], "axis_of_b_in_HSE06": "0.56 0.56 0.61", "notes_on_the_results": {"caution": ["Between the one k-point and the mesh, PBEsol differs by over a third in this shell's largest hyperfine coupling, so every method is rough there."]}}, {"nucleus": "⁷³Ge", "count": 2, "place_Å": "-1.38 1.51 -1.30", "from_the_nearest_atom_with_the_most_spin_Å": 3.89, "neighbours": "3 Ge at 2.41 to 2.46 Å and 1 Au at 2.42 Å", "spin_on_each_atom": {"HSE06": 0.052, "DD-PBE0": 0.046, "r²SCAN": 0.047, "PBEsol": 0.033, "PBEsol on the mesh": 0.037}, "spin_in_its_sphere_in_HSE06": {"s": 0.005, "p": 0.021, "d": 0.003}, "isotropic_a_MHz": {"HSE06": -17.2, "DD-PBE0": -13.8, "r²SCAN": -15.4, "PBEsol": -8.06, "PBEsol on the mesh": -10.8}, "axial_b_MHz": {"HSE06": -2.41, "DD-PBE0": -2.09, "r²SCAN": -2.22, "PBEsol": -1.51, "PBEsol on the mesh": -1.59}, "principal_values_in_HSE06_MHz": [-22.1, -15.1, -14.5], "axis_of_b_in_HSE06": "0.63 -0.45 0.63"}, {"nucleus": "⁷³Ge", "count": 2, "place_Å": "0.09 -2.77 -2.74", "from_the_nearest_atom_with_the_most_spin_Å": 6.03, "neighbours": "4 Ge at 2.45 to 2.46 Å", "spin_on_each_atom": {"HSE06": 0.037, "DD-PBE0": 0.035, "r²SCAN": 0.036, "PBEsol": 0.027, "PBEsol on the mesh": 0.019}, "spin_in_its_sphere_in_HSE06": {"s": 0.005, "p": 0.017, "d": 0.002}, "isotropic_a_MHz": {"HSE06": -16.4, "DD-PBE0": -14.5, "r²SCAN": -17.0, "PBEsol": -9.97, "PBEsol on the mesh": -8.1}, "axial_b_MHz": {"HSE06": -1.96, "DD-PBE0": -1.83, "r²SCAN": -1.94, "PBEsol": -1.38, "PBEsol on the mesh": -0.82}, "principal_values_in_HSE06_MHz": [-20.3, -14.7, -14.2], "axis_of_b_in_HSE06": "0.57 0.54 0.62"}, {"nucleus": "⁷³Ge", "count": 2, "place_Å": "4.27 1.43 4.28", "from_the_nearest_atom_with_the_most_spin_Å": 4.05, "neighbours": "4 Ge at 2.45 to 2.46 Å", "spin_on_each_atom": {"HSE06": 0.031, "DD-PBE0": 0.031, "r²SCAN": 0.032, "PBEsol": 0.024, "PBEsol on the mesh": 0.017}, "spin_in_its_sphere_in_HSE06": {"s": 0.003, "p": 0.017, "d": 0.001}, "isotropic_a_MHz": {"HSE06": -11.0, "DD-PBE0": -10.0, "r²SCAN": -12.1, "PBEsol": -10.7, "PBEsol on the mesh": -7.5}, "axial_b_MHz": {"HSE06": -1.88, "DD-PBE0": -1.82, "r²SCAN": -1.93, "PBEsol": -1.34, "PBEsol on the mesh": -0.84}, "principal_values_in_HSE06_MHz": [-14.8, -9.24, -8.99], "axis_of_b_in_HSE06": "0.57 0.52 0.63"}, {"nucleus": "⁷³Ge", "count": 2, "place_Å": "2.84 0.04 2.84", "from_the_nearest_atom_with_the_most_spin_Å": 2.45, "neighbours": "4 Ge at 2.45 to 2.46 Å", "spin_on_each_atom": {"HSE06": 0.031, "DD-PBE0": 0.03, "r²SCAN": 0.028, "PBEsol": 0.023, "PBEsol on the mesh": 0.017}, "spin_in_its_sphere_in_HSE06": {"s": 0.003, "p": 0.011, "d": 0.003}, "isotropic_a_MHz": {"HSE06": -8.87, "DD-PBE0": -8.54, "r²SCAN": -10.5, "PBEsol": -9.54, "PBEsol on the mesh": -6.66}, "axial_b_MHz": {"HSE06": -1.42, "DD-PBE0": -1.32, "r²SCAN": -1.31, "PBEsol": -0.94, "PBEsol on the mesh": -0.66}, "principal_values_in_HSE06_MHz": [-11.7, -7.75, -7.16], "axis_of_b_in_HSE06": "0.59 -0.45 0.67"}, {"nucleus": "⁷³Ge", "count": 2, "place_Å": "-4.21 1.44 -4.19", "from_the_nearest_atom_with_the_most_spin_Å": 7.94, "neighbours": "4 Ge at 2.45 to 2.46 Å", "spin_on_each_atom": {"HSE06": 0.024, "DD-PBE0": 0.023, "r²SCAN": 0.024, "PBEsol": 0.018, "PBEsol on the mesh": 0.014}, "spin_in_its_sphere_in_HSE06": {"s": 0.003, "p": 0.013, "d": 0.001}, "isotropic_a_MHz": {"HSE06": -8.91, "DD-PBE0": -8.17, "r²SCAN": -9.7, "PBEsol": -5.7, "PBEsol on the mesh": -6.8}, "axial_b_MHz": {"HSE06": -1.38, "DD-PBE0": -1.33, "r²SCAN": -1.41, "PBEsol": -0.99, "PBEsol on the mesh": -0.68}, "principal_values_in_HSE06_MHz": [-11.7, -7.64, -7.43], "axis_of_b_in_HSE06": "0.60 -0.46 0.65"}, {"nucleus": "⁷³Ge", "count": 1, "place_Å": "-2.80 -2.80 0.09", "from_the_nearest_atom_with_the_most_spin_Å": 6.12, "neighbours": "4 Ge at 2.43 to 2.46 Å", "spin_on_each_atom": {"HSE06": 0.015, "DD-PBE0": 0.015, "r²SCAN": 0.016, "PBEsol": 0.013, "PBEsol on the mesh": 0.011}, "spin_in_its_sphere_in_HSE06": {"s": 0.002, "p": 0.008}, "isotropic_a_MHz": {"HSE06": -7.64, "DD-PBE0": -7.21, "r²SCAN": -8.34, "PBEsol": -6.93, "PBEsol on the mesh": -5.11}, "axial_b_MHz": {"HSE06": -0.93, "DD-PBE0": -0.9, "r²SCAN": -0.99, "PBEsol": -0.72, "PBEsol on the mesh": -0.51}, "principal_values_in_HSE06_MHz": [-9.5, -6.73, -6.7], "axis_of_b_in_HSE06": "0.51 0.51 0.70"}], "agreement_between_methods": {"about": "Each is against HSE06. The overlap is 1 − Σ|s − s′|/Σ(|s| + |s′|) over all atoms, and is 1 where their spins are the same. The counts and the mean are over the shells above that have a principal value of 5 MHz or more in HSE06, and the mean is of the changes' sizes, in the principal value whose axis lies nearest to that of HSE06's largest.", "DD-PBE0": {"overlap_of_the_atoms'_spins": 0.92, "shells_with_the_same_sign_of_a": "8 of 8", "same_strongest_shell": true, "mean_change_in_the_largest_principal_value_percent": 13}, "r²SCAN": {"overlap_of_the_atoms'_spins": 0.95, "shells_with_the_same_sign_of_a": "8 of 8", "same_strongest_shell": true, "mean_change_in_the_largest_principal_value_percent": 8}, "PBEsol": {"overlap_of_the_atoms'_spins": 0.73, "shells_with_the_same_sign_of_a": "8 of 8", "same_strongest_shell": true, "mean_change_in_the_largest_principal_value_percent": 33}}, "host_crystal": {"space_group": "Fd-3m", "primitive_cell_Å": ["0.0000 2.8289 -2.8289", "-2.8285 -2.8288 0.0000", "0.0000 2.8289 2.8289"], "supercell_matrix": [[3, 6, 3], [3, 0, 3], [3, 0, -3]], "nearest_image_Å": 17}, "run_times": ["a rough start in PBEsol or PBEsol+U, an HSE06 relaxation, and the couplings in HSE06 and then in the three other methods, and in PBEsol on a mesh, in VASP (216 atoms): 37,114 s on 32 vCPUs (AMD EPYC)."]}